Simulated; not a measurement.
{"material": "amorphous SiO₂/largely crystalline HfO₂ with an oxide layer of C, at 10.9×10¹⁴ cations/cm²", "family": "thinner and thicker dipole layers between amorphous silica and largely crystalline hafnia", "design": {"dopant": "C", "codopant": null, "share": 50, "cations": 12}, "added_cations_1e14_per_cm2": {"C": 10.88}, "method": "Learned potentials made this structure. NEP89 quenched the two films, and PET-MAD relaxed them, and then, with every mass set to 25 u, melted the middle of the stack at 5000 K, held it at 3200 K for 4.5 ps, cooled it to 1400 K in 9 ps and then to 100 K, and relaxed it. r²SCAN at 500 eV (PAW, Γ point, dipole correction) then relaxed it for up to 12 steps, towards 0.12 eV/Å. Atoms tagged 0 stayed where the potentials put them, and those tagged 2 moved as one body. The undoped stacks' and crystalline oxides' values were calculated beforehand in the DFT code, with the same PAW files. A threshold shift is the vacuum step of a blank, which is the same stack with a layer of HfO₂, less this stack's. In trials with C alone, at eight cations a cell, no chain of bonds joined the silica to the hafnia in 12 of 16 cells. The shift of such a cell is that of two separate faces with the oxide between them, and not of a bonded gate stack. About half of the carbon was free CO₂. The blank's layer has as many cations as this one. What HSE06 adds to the blank is taken from a blank with eight. No cell was tested for whether bonds still join the silica to the hafnia.", "check_against_measurements": "At this dose the method failed its check. With La, Al and Y, mean shifts from the blank were 0.37 V off, where predicting no shift gives 0.29, though the three came out in the measured order. From the stack with no layer, which wasn't the check's zero, they were 0.20 V off. The measured values were interpolated or scaled from other doses, and the other elements and quantities are unchecked at this one. No measured shift was compared for C.", "limits": "There is no silicon channel, gate metal or fixed charge, and the layer was put at the interface by hand. The potentials have no explicit long-range electrostatics. PET-MAD's energies favour large dipoles more than r²SCAN's do, so it probably exaggerates differences between layers. The slab's free faces can set its gap. The melt's height is fixed by an assumed volume for each oxide, which the added thickness mostly repeats.", "note": "This is one small glass. Its step scatters from glass to glass by 0.6 to 1.2 V, depending on the layer, so only the mean of many is a prediction. A state's shares are as the DFT code divides it among the atoms, and another division would give other shares.", "zero_of_the_shifts": "The blank only adds HfO₂ to HfO₂, which should shift nothing, yet its vacuum step lies 0.41 ± 0.05 V from that of the stack with no layer, for an unknown cause. So the zero of these shifts is unsure by about that much, and those from the blank were mostly more negative than the measured ones.", "r2SCAN": {"vacuum_step_hafnia_less_silica_eV": 1.772, "slab_gap_eV": 2.427, "highest_filled_state_shares": {"O": 0.95, "Si": 0.0, "Hf": 0.05, "C": 0.0}, "lowest_empty_state_shares": {"O": 0.7, "Si": 0.28, "Hf": 0.0, "C": 0.01}, "threshold_shift_V": -4.023, "largest_force_left_eV_per_angstrom": 0.778, "dopants": {"C": {"effective_coordination_number": 2.05, "oxygen_bond_angstrom": 1.171, "share_of_its_oxygens_on_Si": 0.08, "share_of_its_oxygens_on_Hf": 0.2}}, "Si_O_Si_bridges": 47, "oxygens_on_one_Si": 2, "O_O_bonds": 0}, "structure_from_the_learned_potentials": {"cell_angstrom": [10.5, 10.5, 32.0], "elements": "O O O O O Si Si Si Si O Si Si O O O O O O O O Si Si O O Si Si O O O O Si O O Si Si O O Si O O Si Si Si Si O Si O O O O O O Si Si O O O Si O O O O O Si O O O O O Si O O Hf O Hf Hf Hf Hf O O O O O O O O O O O Hf O O O O O O O O O O O O O O Hf Hf Hf O O O O O Hf Hf Hf O O O O O Hf Hf Hf Hf Hf Hf O Hf O Hf Hf O O O O O Hf Hf O O Hf O O O O O C O O O C O O C O C C O O O C O O O O O C O C O C C O O O C O C O O", "tags": "011010011110010011100101011000111100001111111011100001110000000000111001221111211121211221222121121212211212212121211212122122221122111121222112111111111111111111111111111111111111", "positions_angstrom": [[1.5, 6.109, 8.53], [10.3, 2.278, 11.522], [0.308, 10.147, 11.665], [9.453, 1.032, 5.203], [10.311, 7.652, 12.12], [4.208, 8.184, 6.208], [9.647, 2.476, 5.998], [9.364, 6.485, 11.519], [0.874, 8.627, 11.344], [3.883, 9.412, 10.477], [7.708, 4.091, 9.473], [3.072, 6.487, 8.396], [7.533, 4.379, 7.899], [9.902, 5.012, 12.008], [8.498, 3.562, 5.584], [2.8, 2.696, 7.522], [2.376, 1.671, 9.87], [1.464, 3.981, 10.726], [5.259, 7.375, 11.564], [9.347, 2.106, 7.561], [7.524, 4.675, 6.313], [10.354, 3.813, 10.993], [7.769, 8.031, 7.642], [4.097, 3.468, 11.03], [6.704, 9.218, 7.671], [0.243, 7.09, 8.882], [7.824, 6.734, 11.986], [3.265, 4.152, 5.438], [8.193, 6.123, 5.928], [9.105, 8.671, 5.402], [2.593, 2.838, 10.979], [6.238, 2.54, 12.437], [9.382, 0.531, 9.659], [6.94, 1.647, 11.289], [9.963, 10.041, 5.714], [0.976, 9.902, 5.195], [5.645, 8.907, 6.486], [2.952, 1.328, 8.386], [5.87, 0.538, 10.872], [2.43, 2.112, 12.462], [6.363, 6.146, 11.538], [3.782, 7.886, 11.013], [9.727, 0.791, 11.213], [5.033, 3.611, 12.378], [9.576, 6.55, 9.889], [2.338, 2.895, 5.965], [8.241, 0.868, 11.89], [3.552, 6.736, 9.904], [6.805, 5.253, 10.215], [3.351, 7.867, 7.561], [0.69, 3.065, 5.833], [9.98, 10.101, 7.336], [4.397, 5.188, 6.076], [5.045, 10.246, 9.766], [5.962, 9.114, 9.085], [5.689, 5.063, 12.555], [5.934, 4.643, 5.873], [2.359, 10.478, 5.81], [3.961, 5.355, 7.644], [3.424, 9.337, 5.388], [2.252, 0.192, 7.442], [2.692, 1.472, 5.215], [4.458, 0.77, 8.65], [8.807, 7.499, 6.535], [10.143, 7.243, 7.398], [4.354, 6.725, 5.461], [0.811, 8.387, 9.715], [9.318, 3.979, 9.758], [7.198, 2.626, 10.002], [9.003, 0.622, 8.118], [7.481, 0.161, 7.688], [2.359, 8.121, 11.846], [3.938, 5.025, 26.376], [5.088, 3.274, 26.801], [8.199, 8.533, 22.644], [5.533, 3.28, 21.485], [0.268, 6.787, 21.487], [0.277, 10.288, 21.547], [10.337, 3.284, 26.805], [4.384, 8.544, 21.112], [4.054, 6.785, 22.912], [9.614, 1.517, 21.129], [2.645, 3.282, 26.752], [1.524, 6.784, 23.105], [5.408, 5.026, 24.987], [9.318, 3.283, 22.92], [10.456, 2.511, 16.04], [5.407, 8.527, 24.985], [10.334, 10.283, 26.8], [5.532, 10.285, 21.521], [7.892, 10.281, 26.751], [7.934, 8.531, 24.793], [5.408, 1.529, 24.982], [6.829, 1.541, 21.188], [2.643, 10.279, 26.748], [9.314, 10.283, 22.953], [4.364, 5.044, 21.103], [2.687, 1.534, 24.793], [4.375, 1.505, 21.11], [2.685, 8.533, 24.788], [1.568, 5.023, 21.168], [5.085, 10.278, 26.798], [5.082, 6.776, 26.8], [6.822, 5.023, 21.181], [5.526, 6.782, 21.503], [1.273, 10.284, 25.275], [2.951, 1.529, 22.632], [7.936, 5.03, 24.796], [10.333, 6.78, 26.801], [5.856, 6.788, 19.065], [7.891, 6.784, 26.751], [6.78, 10.281, 23.126], [6.526, 3.278, 25.275], [8.198, 1.54, 22.652], [1.276, 3.284, 25.277], [1.535, 10.282, 23.134], [6.775, 6.781, 23.12], [7.937, 1.533, 24.794], [2.223, 7.02, 17.624], [7.895, 3.281, 26.752], [2.942, 5.032, 22.627], [3.935, 8.527, 26.374], [9.186, 8.531, 26.379], [8.192, 5.031, 22.641], [6.522, 6.778, 25.276], [9.189, 5.03, 26.38], [2.641, 6.783, 26.744], [3.941, 1.527, 26.376], [9.62, 8.558, 21.119], [0.286, 3.284, 21.507], [6.524, 10.279, 25.275], [0.157, 8.533, 24.989], [1.537, 3.281, 23.121], [6.78, 3.282, 23.122], [1.572, 8.559, 21.165], [4.063, 3.28, 22.892], [9.189, 1.533, 26.38], [2.946, 8.532, 22.629], [0.159, 1.536, 24.989], [2.686, 5.028, 24.791], [1.271, 6.782, 25.272], [6.836, 8.537, 21.173], [4.702, 9.107, 14.479], [0.157, 5.032, 24.987], [4.348, 4.474, 17.378], [8.368, 3.264, 18.159], [6.734, 7.293, 18.486], [4.82, 8.44, 16.698], [3.15, 6.072, 13.644], [4.01, 3.275, 13.634], [9.433, 3.288, 18.598], [8.848, 0.983, 15.367], [5.439, 3.308, 19.055], [4.761, 8.778, 15.585], [2.742, 1.728, 14.633], [7.846, 0.014, 18.669], [4.887, 3.899, 18.215], [0.434, 6.777, 19.073], [8.99, 0.098, 18.508], [9.306, 6.788, 22.911], [2.278, 5.641, 14.272], [8.663, 8.446, 14.709], [0.008, 3.313, 19.043], [8.541, 4.71, 14.815], [1.409, 5.202, 14.902], [9.608, 5.035, 21.124], [9.662, 1.742, 15.687], [7.607, 7.754, 17.899], [3.478, 0.952, 17.524], [4.066, 10.277, 22.931], [3.044, 2.317, 13.644], [9.068, 5.36, 15.614], [1.562, 1.522, 21.184], [0.336, 9.098, 15.189], [2.444, 0.804, 18.026], [1.336, 6.904, 18.343], [4.526, 1.102, 17.05], [9.748, 8.779, 14.941], [9.575, 5.999, 16.442], [6.699, 10.423, 18.821]]}, "structure_after_r2SCAN": {"cell_angstrom": [10.5, 10.5, 32.0], "elements": "O O O O O Si Si Si Si O Si Si O O O O O O O O Si Si O O Si Si O O O O Si O O Si Si O O Si O O Si Si Si Si O Si O O O O O O Si Si O O O Si O O O O O Si O O O O O Si O O Hf O Hf Hf Hf Hf O O O O O O O O O O O Hf O O O O O O O O O O O O O O Hf Hf Hf O O O O O Hf Hf Hf O O O O O Hf Hf Hf Hf Hf Hf O Hf O Hf Hf O O O O O Hf Hf O O Hf O O O O O C O O O C O O C O C C O O O C O O O O O C O C O C C O O O C O C O O", "tags": "011010011110010011100101011000111100001111111011100001110000000000111001221111211121211221222121121212211212212121211212122122221122111121222112111111111111111111111111111111111111", "positions_angstrom": [[1.5, 6.109, 8.53], [10.23, 2.235, 11.573], [0.227, 10.1, 11.683], [9.453, 1.032, 5.203], [10.273, 7.597, 12.121], [4.208, 8.184, 6.208], [9.647, 2.476, 5.998], [9.328, 6.436, 11.515], [0.826, 8.592, 11.366], [3.816, 9.374, 10.41], [7.632, 4.052, 9.475], [3.072, 6.487, 8.396], [7.533, 4.379, 7.899], [9.828, 4.962, 12.033], [8.498, 3.562, 5.584], [2.8, 2.696, 7.522], [2.342, 1.648, 9.859], [1.374, 3.938, 10.71], [5.23, 7.388, 11.551], [9.347, 2.106, 7.561], [7.524, 4.675, 6.313], [10.276, 3.76, 11.025], [7.769, 8.031, 7.642], [4.026, 3.46, 11.011], [6.704, 9.218, 7.671], [0.228, 7.065, 8.889], [7.782, 6.697, 11.954], [3.265, 4.152, 5.438], [8.193, 6.123, 5.928], [9.105, 8.671, 5.402], [2.526, 2.819, 10.97], [6.173, 2.557, 12.429], [9.371, 0.531, 9.659], [6.844, 1.631, 11.286], [9.963, 10.041, 5.714], [0.976, 9.902, 5.195], [5.645, 8.907, 6.486], [2.952, 1.328, 8.386], [5.761, 0.518, 10.914], [2.367, 2.111, 12.452], [6.308, 6.135, 11.526], [3.741, 7.876, 11.012], [9.658, 0.755, 11.234], [4.953, 3.612, 12.366], [9.573, 6.482, 9.886], [2.338, 2.895, 5.965], [8.148, 0.838, 11.85], [3.539, 6.711, 9.91], [6.733, 5.22, 10.208], [3.351, 7.867, 7.561], [0.69, 3.065, 5.833], [9.98, 10.101, 7.336], [4.397, 5.188, 6.076], [5.005, 10.224, 9.765], [5.965, 9.124, 9.089], [5.582, 5.078, 12.527], [5.934, 4.643, 5.873], [2.359, 10.478, 5.81], [3.961, 5.355, 7.644], [3.424, 9.337, 5.388], [2.252, 0.192, 7.442], [2.692, 1.472, 5.215], [4.458, 0.77, 8.65], [8.807, 7.499, 6.535], [10.143, 7.243, 7.398], [4.354, 6.725, 5.461], [0.767, 8.362, 9.735], [9.226, 3.914, 9.803], [7.085, 2.588, 9.972], [9.003, 0.622, 8.118], [7.481, 0.161, 7.688], [2.323, 8.088, 11.852], [3.965, 5.63, 26.127], [5.115, 3.879, 26.551], [8.215, 9.137, 22.386], [5.55, 3.883, 21.268], [0.287, 7.386, 21.268], [0.294, 10.883, 21.269], [10.365, 3.889, 26.555], [4.393, 9.137, 20.866], [4.085, 7.38, 22.672], [9.643, 2.138, 20.86], [2.673, 3.887, 26.502], [1.555, 7.386, 22.859], [5.435, 5.63, 24.738], [9.345, 3.888, 22.672], [10.346, 2.836, 15.896], [5.434, 9.132, 24.735], [10.361, 10.888, 26.55], [5.534, 10.882, 21.269], [7.92, 10.886, 26.501], [7.962, 9.136, 24.544], [5.436, 2.134, 24.732], [6.863, 2.138, 20.904], [2.67, 10.884, 26.498], [9.337, 10.888, 22.669], [4.375, 5.639, 20.841], [2.714, 2.139, 24.543], [4.396, 2.121, 20.886], [2.712, 9.138, 24.538], [1.586, 5.633, 20.918], [5.112, 10.882, 26.548], [5.11, 7.38, 26.55], [6.837, 5.63, 20.927], [5.535, 7.379, 21.277], [1.3, 10.889, 25.025], [2.972, 2.136, 22.399], [7.963, 5.635, 24.546], [10.361, 7.385, 26.551], [5.858, 7.4, 18.784], [7.918, 7.389, 26.501], [6.808, 10.88, 22.856], [6.554, 3.883, 25.026], [8.221, 2.14, 22.39], [1.304, 3.889, 25.027], [1.555, 10.89, 22.857], [6.806, 7.389, 22.862], [7.965, 2.138, 24.544], [2.397, 7.822, 17.515], [7.922, 3.886, 26.502], [2.964, 5.635, 22.385], [3.963, 9.132, 26.124], [9.213, 9.135, 26.129], [8.213, 5.634, 22.393], [6.55, 7.382, 25.026], [9.216, 5.635, 26.13], [2.669, 7.387, 26.494], [3.968, 2.132, 26.126], [9.64, 9.144, 20.861], [0.311, 3.891, 21.28], [6.551, 10.884, 25.025], [0.184, 9.138, 24.739], [1.569, 3.887, 22.869], [6.815, 3.876, 22.863], [1.603, 9.131, 20.911], [4.094, 3.893, 22.665], [9.217, 2.138, 26.13], [2.964, 9.132, 22.39], [0.186, 2.141, 24.739], [2.714, 5.632, 24.541], [1.298, 7.386, 25.022], [6.862, 9.122, 20.891], [4.485, 10.029, 13.613], [0.184, 5.636, 24.737], [4.063, 5.043, 17.336], [8.385, 3.932, 18.049], [6.801, 7.938, 18.349], [4.995, 9.378, 15.787], [3.713, 6.744, 14.561], [3.92, 3.322, 13.615], [9.474, 3.915, 18.432], [9.113, 1.136, 14.893], [5.426, 3.852, 18.792], [4.737, 9.703, 14.703], [2.501, 1.953, 14.674], [7.054, 0.748, 18.528], [4.728, 4.464, 18.082], [0.499, 7.395, 18.78], [8.134, 0.989, 18.188], [9.335, 7.388, 22.668], [2.769, 6.164, 14.918], [8.407, 8.459, 14.645], [0.092, 3.903, 18.775], [8.184, 4.746, 14.722], [1.816, 5.58, 15.252], [9.621, 5.636, 20.858], [9.734, 1.98, 15.4], [7.719, 8.436, 17.858], [1.769, 0.989, 18.448], [4.083, 10.878, 22.681], [2.904, 2.418, 13.657], [8.811, 5.39, 15.458], [1.611, 2.151, 20.915], [0.113, 8.867, 15.249], [0.712, 0.574, 18.724], [1.465, 7.614, 18.161], [2.802, 1.388, 18.118], [9.508, 8.667, 14.951], [9.43, 6.039, 16.196], [5.945, 10.967, 18.799]]}, "run_times": ["melt and quench of 2 cells with the learned potential PET-MAD, 64 runs (180 atoms): 2,877 to 6,051 s each on 4 vCPUs (AMD EPYC, Intel Xeon).", "r²SCAN relaxation, 117 runs (180 atoms): 285 to 1,718 s each on 16 vCPUs (AMD EPYC, Intel Xeon).", "HSE06 single point, 3 runs (180 atoms): 545 to 676 s each on 16 vCPUs (AMD EPYC).", "r²SCAN relaxation, 4 runs (180 atoms): 902 to 1,943 s each on 16 vCPUs (AMD EPYC, Intel Xeon)."]}